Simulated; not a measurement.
{"formula": "WMoS4", "space_group": "Amm2", "property": "Seebeck coefficient against doping and temperature", "of": {"carriers": "electrons"}, "method": {"name": "Boltzmann equation at a constant relaxation time, on HSE06's bands with spin–orbit coupling, as our own script fitted them to its levels and r²SCAN's", "program": "The DFT code and BoltzTraP2 26.3.1"}, "notes": ["BoltzTraP2 interpolated the bands from 434 k-points that symmetry leaves distinct, and misses further points near the edges by about 1 meV.", "Each mass is that of one parabolic band with as many electrons and the same conductivity or Seebeck coefficient.", "The values without an axis are for grains of all orientations side by side.", "While one sign of carrier conducts, the coefficient depends on how the relaxation time changes with energy, and not on its length. The second set of values has scattering in proportion to the density of states, which in doped crystals missed measurements by more, nearly always falling short, and sometimes had the wrong sign.", "The highest power factor is sought among the dopings of 10¹⁷ to 10²¹ per cm³ that give the coefficient the carriers' own sign, and leave the Fermi level within 0.5 eV of the gap.", "Doping only moves the Fermi level in the static crystal's bands, which is crude at 10²¹ per cm³. Phonon drag and polarons are left out, and whether the crystal can be so doped or so heated isn't calculated.", "The remaining notes are on the crystal's structure and ground state.", "The gap in r²SCAN+rVV10 is typically 20 to 30% too narrow, by our tests."], "caution": "Some of these results are doubtful; see the notes after them.", "structure": {"cell": {"a": 3.179, "b": 12.642, "c": 5.488}, "sites": [["W", "2a", 0, 0, 0], ["Mo", "2b", 0.5, 0, 0.4978], ["S", "4d", 0, 0.1233, 0.3319], ["S", "4e", 0.5, 0.1231, 0.8329]], "relaxed_in": "r²SCAN+rVV10", "starting_structure": "a calculated one from the Open Quantum Materials Database"}, "values": {"net_doping_per_cm3": [1e+18, 1e+19, 1e+20, 1e+21], "seebeck_coefficient_microvolt_per_K": {"300 K": [-578, -383, -204, -65], "600 K": [-682, -484, -290, -119], "900 K": [-736, -538, -342, -158]}, "seebeck_coefficient_with_scattering_by_density_of_states_microvolt_per_K": {"300 K": [-449, -260, -122, -30], "600 K": [-593, -396, -213, -65], "900 K": [-659, -462, -269, -97]}, "seebeck_coefficient_by_axis_microvolt_per_K": {"a": {"300 K": [-584, -389, -207, -62], "600 K": [-682, -484, -289, -115], "900 K": [-733, -535, -339, -154]}, "b": {"300 K": [-557, -363, -195, -84], "600 K": [-693, -496, -305, -141], "900 K": [-756, -558, -362, -178]}, "c": {"300 K": [-578, -383, -204, -62], "600 K": [-680, -482, -287, -116], "900 K": [-733, -535, -338, -155]}}, "conductivity_over_relaxation_time_1e18_per_ohm_m_s": {"300 K": [0.046, 0.46, 4.6, 41], "600 K": [0.043, 0.43, 4.2, 38], "900 K": [0.038, 0.38, 3.7, 34]}, "conductivity_over_relaxation_time_by_axis_1e18_per_ohm_m_s": {"a": {"300 K": [0.058, 0.58, 5.9, 53], "600 K": [0.055, 0.55, 5.4, 48], "900 K": [0.048, 0.48, 4.8, 42]}, "b": {"300 K": [0.018, 0.18, 1.6, 16], "600 K": [0.016, 0.16, 1.6, 16], "900 K": [0.015, 0.15, 1.5, 15]}, "c": {"300 K": [0.063, 0.63, 6.3, 54], "600 K": [0.057, 0.57, 5.7, 49], "900 K": [0.05, 0.5, 4.9, 44]}}, "undoped_seebeck_coefficient_microvolt_per_K": {"900 K": -69}, "undoped_seebeck_coefficient_with_scattering_by_density_of_states_microvolt_per_K": {"900 K": 612}, "undoped_seebeck_coefficient_by_axis_microvolt_per_K": {"a": {"900 K": -127}, "b": {"900 K": 354}, "c": {"900 K": -263}}, "undoped_conductivity_over_relaxation_time_1e18_per_ohm_m_s": {"900 K": 0.00084}, "undoped_conductivity_over_relaxation_time_by_axis_1e18_per_ohm_m_s": {"a": {"900 K": 0.001}, "b": {"900 K": 0.00057}, "c": {"900 K": 0.00094}}, "undoped_carriers_of_each_sign_per_cm3": {"900 K": 1.1e+16}, "fermi_level_above_the_conduction_band_bottom_eV": {"300 K": [-0.09, -0.03, 0.04, 0.18], "600 K": [-0.26, -0.14, -0.01, 0.16], "900 K": [-0.45, -0.27, -0.09, 0.13]}, "conductivity_mass_in_electron_masses": {"300 K": [0.61, 0.61, 0.61, 0.69], "600 K": [0.66, 0.66, 0.67, 0.75], "900 K": [0.74, 0.75, 0.75, 0.84]}, "seebeck_mass_in_electron_masses": {"300 K": [1.9, 2.0, 2.1, 2.2], "600 K": [2.2, 2.2, 2.2, 2.2], "900 K": [2.2, 2.2, 2.2, 2.2]}, "highest_power_factor_over_relaxation_time_1e10_W_per_m_K2_s": {"300 K": 22, "600 K": 55, "900 K": 84}, "doping_at_that_power_factor_per_cm3": {"300 K": 3e+20, "600 K": 6e+20, "900 K": 9e+20}, "seebeck_coefficient_at_that_power_factor_microvolt_per_K": {"300 K": -137, "600 K": -149, "900 K": -164}, "gap_of_these_bands_eV": 1.49}, "ground_state": {"method": "r²SCAN+rVV10", "program": "dft", "energy_above_hull_meV_per_atom": 3, "magnetic_order": "none"}, "notes_on_the_results": {"notes": ["The bands are r²SCAN's, corrected by a fit to HSE06's own levels at 66 k-points. Near the edges the fit misses a point that is left out of it by about 4 meV, on average.", "The bands have a gap of 1.49 eV, against a gap of 1.08 eV in r²SCAN with spin–orbit coupling.", "Within 0.3 eV of their bottom, the conduction bands have minima at a point near k = (0.35, 0, 0) (2 valleys, with one spin), at a point near k = (0.33, 0, 0) (2 valleys, with one spin, 0.02 eV higher), at a point near k = (0.18, 0, 0.53) (4 valleys, with one spin, 0.04 eV higher), at a point near k = (0.17, 0, 0.53) (4 valleys, with one spin, 0.15 eV higher) and further off at other points. Here k is in the reciprocal axes of the conventional cell. Valleys with a barrier of under 15 meV between them count as one. Where the coupling parts the spins, a valley that is named for a point may lie beside it.", "The undoped values hang on the gap, and the coefficient above all on the assumption that electrons and holes have the same relaxation time. At 900 K the two sets disagree even in its sign, so the bands alone don't settle it. At 900 K they hold only for a perfect crystal, since a real one's defects can outnumber so few carriers. At 300 and 600 K the gap is too wide for the sums to give them.", "The remaining notes are on the crystal's structure and ground state.", "The crystal's relaxation moved far from the starting structure."], "on_the_method": {"known_error": "In our only tests with gaps over 1 eV in r²SCAN, on three oxides and TiCoSb, whose gaps reach 2.2 eV, it fell short of all 14 measured coefficients, typically by a third."}}, "run_times": {"this_property": ["r²SCAN single point, 2 runs (6 atoms): 4 s (105 k-points) and 7 s (324 k-points) on 4 vCPUs (AMD EPYC).", "r²SCAN single point with band energies, 3 runs (6 atoms, 105 k-points): from 5 s (bands at 39 k-points) to 9 s (bands at 109 k-points) on 4 vCPUs (AMD EPYC), summing to 22 s.", "r²SCAN+SOC single point with band energies, 4 runs (6 atoms, 105 k-points): from 9 s (bands at 64 k-points) to 21 s (bands at 209 k-points) on 16 vCPUs (AMD EPYC), summing to 61 s.", "r²SCAN+SOC single point with band energies, 2 runs (6 atoms, 105 k-points): 13 s (bands at 8 k-points) and 17 s (bands at 18 k-points) on 4 vCPUs (AMD EPYC).", "Gaussian-process model of a hybrid's correction to the bands, 3 runs: 2 to 3 s each on 4 vCPUs (AMD EPYC), summing to 7 s.", "HSE06+SOC single point with band energies, 2 runs (6 atoms, 60 k-points, light settings): 70 s (bands at 20 k-points) and 77 s (bands at 28 k-points) on 16 vCPUs (AMD EPYC).", "BoltzTraP2, band interpolation and Boltzmann transport (6 atoms, 10 bands, 434 irreducible k-points): 8 s on 4 vCPUs (AMD EPYC).", "BoltzTraP2, band interpolation and search for valleys (6 atoms, 10 bands, 434 irreducible k-points): 3 s on 4 vCPUs (AMD EPYC).", "Together these used 61 vCPU-minutes."]}}